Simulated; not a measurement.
{"formula": "Na3BiO(OH)4·2H2O", "space_group": "P-1", "property": "effective masses", "method": {"name": "r²SCAN+rVV10 without spin–orbit coupling or phonons, as the bare bands' conductivity masses, averaged over each edge's carriers at 300 K", "program": "The DFT code and BoltzTraP2 26.3.1"}, "notes": ["A carrier's mass is the harmonic mean over directions.", "The distance to the next band is the least at one k-point, among the states within 0.1 eV of the edge.", "Spin–orbit coupling on its heavy atoms can change the masses markedly.", "Coordinates of k are in the reciprocal axes of the conventional cell.", "The remaining notes are on the crystal's structure and ground state.", "Without spin–orbit coupling, a wide gap in r²SCAN+rVV10 of an oxide of Bi is typically within about 10% of the measured edge of absorption.", "With spin–orbit coupling a gap in r²SCAN+rVV10 is usually too narrow, so it needn't be nearer the real one than the gap without."], "caution": "Some of these results are doubtful; see the notes after them.", "structure": {"cell": {"a": 6.748, "b": 7.412, "c": 8.024, "alpha": 89.28, "beta": 92.54, "gamma": 64.21}, "sites": [["Na", "2i", 0.0502, 0.1243, 0.3705], ["Na", "2i", 0.2069, 0.3846, 0.633], ["Na", "2i", 0.3075, 0.6384, 0.3584], ["Bi", "2i", 0.4643, 0.8891, 0.6796], ["O", "2i", 0.0886, 0.1228, 0.6565], ["O", "2i", 0.1297, 0.1111, 0.084], ["O", "2i", 0.1808, 0.3794, 0.3502], ["O", "2i", 0.255, 0.701, 0.0655], ["O", "2i", 0.2569, 0.3805, 0.924], ["O", "2i", 0.3305, 0.6419, 0.6597], ["O", "2i", 0.431, 0.8774, 0.4218], ["H", "2i", 0.027, 0.8236, 0.9642], ["H", "2i", 0.0491, 0.1481, 0.7712], ["H", "2i", 0.1273, 0.4127, 0.2351], ["H", "2i", 0.1825, 0.9645, 0.0751], ["H", "2i", 0.2482, 0.496, 0.9931], ["H", "2i", 0.2218, 0.2873, 0.9894], ["H", "2i", 0.3224, 0.618, 0.7776], ["H", "2i", 0.404, 0.6838, 0.0514]], "relaxed_in": "r²SCAN+rVV10", "starting_structure": "a calculated one from the Materials Project"}, "values": {"electron_mass_mₑ": 1.8, "electron_masses_by_direction_mₑ": {"at 17° from [110]": 1.2, "at 21° from c": 2.0, "at 25° from the normal to the ac plane": 3.2}, "electron_mass_within_layers_mₑ": 1.7, "electron_density_of_states_mass_mₑ": 2.9, "effective_density_of_conduction_states_at_300_K_per_cm3": 1.2e+20, "conduction_bottom_at": "near k = (0.04, 0.4, 0.29)", "distance_to_the_next_conduction_band_eV": 0.27, "hole_mass_mₑ": 11, "hole_masses_by_direction_mₑ": {"at 2° from a": 4.9, "at 3° from the normal to the ac plane": 26, "normal to the ab plane": 46}, "hole_mass_within_layers_mₑ": 8.2, "hole_density_of_states_mass_mₑ": 13, "effective_density_of_valence_states_at_300_K_per_cm3": 1.1e+21, "valence_top_at": "zone-boundary point k = (0.5, 0.5, 0)", "distance_to_the_next_valence_band_eV": 0.06}, "ground_state": {"method": "r²SCAN+rVV10", "program": "dft", "energy_above_hull_meV_per_atom": 0, "magnetic_order": "none"}, "notes_on_the_results": {"notes": ["HSE06 puts the valence top at zone-boundary point k = (0.5, 0, 0), so the holes' masses may differ from these."], "on_the_method": {"known_error": "We have no test on bands as narrow as its holes', whose masses depend strongly on the functional, and whose real carriers often hop as small polarons."}}, "run_times": {"this_property": ["r²SCAN+rVV10 single point with band energies, 6 runs (38 atoms, 36 k-points): from 8 s (bands at 2 k-points) to 30 s (bands at 320 k-points) on 16 vCPUs (AMD EPYC), summing to 2.2 min.", "BoltzTraP2, band interpolation and Boltzmann transport (38 atoms, 4 bands, 586 irreducible k-points): 8 s on 4 vCPUs (Intel Xeon).", "Together these used 35 vCPU-minutes."]}}